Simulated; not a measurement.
{"formula": "V2Ru3Ge", "space_group": "Cmmm", "property": "band gap", "method": {"name": "HSE06, without phonons or spin–orbit coupling", "program": "dft", "known_error": "In our tests HSE06 closed several narrow gaps, of up to 0.3 eV, and an optical one of 0.75 eV. A zero can also be false where the real crystal has a lower symmetry."}, "notes": ["The remaining notes are on the crystal's structure and ground state.", "r²SCAN can give a metal moments that are too large, or that the real one lacks, and can choose the wrong order."], "caution": "The crystal's structure or ground state is in some doubt; see the notes after the results.", "structure": {"cell": {"a": 4.213, "b": 12.675, "c": 6.031}, "sites": [["V", "2a", 0, 0, 0], ["V", "2d", 0, 0, 0.5], ["V", "4i", 0, 0.3326, 0], ["Ru", "4l", 0, 0.5, 0.2482], ["Ru", "8n", 0, 0.1679, 0.2541], ["Ge", "4j", 0, 0.3393, 0.5]], "relaxed_in": "r²SCAN", "starting_structure": "a calculated one from the Alexandria database"}, "values": {"band_gap_eV": 0.0}, "ground_state": {"method": "r²SCAN", "program": "dft", "energy_above_hull_meV_per_atom": 32, "band_gap_eV": 0.0, "magnetic_order": "ferrimagnetic", "kind_of_order_is_decided_in_this_method": false}, "notes_on_the_results": {"notes": ["It isn't counted as a half-metal in HSE06: the minority spin has a gap of 0.10 eV, but the Fermi level lies at or beyond its upper edge.", "The remaining notes are on the crystal's structure and ground state.", "The magnetic order is undecided, since the lowest states are too close to rank with confidence."]}, "run_times": {"this_property": ["HSE06 single point with band energies (12 atoms, 135 k-points, bands at 13 k-points, spin-polarised): 2.1 min on 16 vCPUs (AMD EPYC).", "HSE06 single point (12 atoms, 135 k-points, spin-polarised): 68 s on 16 vCPUs (AMD EPYC).", "Together these used 51 vCPU-minutes."]}}